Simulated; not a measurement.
{"formula": "KO2", "space_group": "C2/c", "property": "refractive index and optical absorption", "method": {"name": "r²SCAN by independent particles, moved to HSE06's gap, without excitons, local fields, phonons or spin–orbit coupling", "program": "dft", "known_error": "We have no test on magnets, and in our tests on 54 other crystals with direct gaps over 1.2 eV, it missed the refractive index measured below the gap by 3% on average."}, "notes": ["The onsets share the error of HSE06's gap. We have no test on such magnets, and in our tests on 44 magnetic insulators of 3d metals HSE06 missed the measured gap by 0.7 eV on average.", "The remaining notes are on the crystal's structure and ground state.", "Where the moments lie on non-metals, the gap in r²SCAN can be far narrower than a hybrid functional's.", "r²SCAN can choose the wrong magnetic order, or give one to a crystal that really has none."], "caution": "Some of these results are doubtful; see the notes after them.", "values": {"refractive_index_at_long_wavelengths": 1.48, "electronic_permittivity": 2.2, "refractive_index_at_589_nm": 1.53, "refractive_index_at_589_nm_by_polarisation": {"along c": 1.39, "perpendicular to the bc plane": 1.45, "along b": 1.76}, "birefringence_at_long_wavelengths": 0.244, "birefringence_at_589_nm": 0.371, "abbe_number": 5.3, "onset_of_direct_absorption_at_1_per_μm_eV": 2.83, "onset_above_band_gap_eV": 0.04, "onset_of_direct_absorption_at_10_per_μm_eV": 2.87, "direct_absorption_at_589_nm_per_μm": 0, "efficiency_of_an_ideal_solar_cell_0.5_μm_thick_by_direct_absorption_percent": 4.0}, "measured": ["Measured on KO2 (α, tetragonal, I4/mmm): refractive index 1.45."], "structure": {"cell": {"a": 9.471, "b": 4.127, "c": 7.445, "beta": 127.82}, "sites": [["K", "4c", 0.25, 0.25, 0], ["O", "8f", 0.0472, 0.1367, 0.5442]], "relaxed_in": "r²SCAN", "starting_structure": "a calculated one from the Materials Project"}, "ground_state": {"method": "r²SCAN", "program": "dft", "energy_above_hull_meV_per_atom": 56, "magnetic_order": "antiferromagnetic", "kind_of_order_is_decided_in_this_method": false}, "notes_on_the_results": {"notes": ["Every transition is moved up by 1.76 eV, which makes the least direct gap 2.82 eV, as in HSE06. The band gap in HSE06 is 2.79 eV, and without phonons nothing is absorbed between the two.", "The transition across r²SCAN's least direct gap is forbidden or nearly so: its Kane energy 2|p|²/m is under 0.01 eV. No transition at that point up to 3.0 eV higher has a mean Kane energy of 1 eV. But absorption is strong just above that gap, so the transition across the least direct gap doesn't describe the edge.", "Some polarisation reaches 1 per μm at 2.82 eV, but from 3.08 to 3.34 eV none does, and only at 3.35 eV do they all. The first polarisation lies along b and the last at 21° from a, 90° apart. In between, the strongest absorption falls back to 0.00 per μm, at 3.20 eV.", "Up to 10 eV, the mean ε₂, smoothed by 0.1 eV, has peaks of 2.3 at 2.9 eV, 0.20 at 3.4 eV, 0.28 at 4.4 eV and 4.1 at 7.4 eV.", "The mean indices, the absorption, its onsets and the efficiency are from n and k averaged over the three principal polarisations, whose permittivities are the eigenvalues of the complex tensor. The electronic permittivity is the mean of those eigenvalues in the static limit, and so needn't be the mean index squared.", "Sunlight (AM1.5G) offers 3.2 mA/cm² above the band gap of 2.79 eV, of which a film 500 nm thick on a mirror, with no reflection at its front, absorbs 1.7. With only the radiative loss of a perfect absorber with that gap, a film's efficiency would be 4.0%. That is as uncertain as the absorption near the edge.", "At photon energies where a polarisation has a negative ε₁ and an ε₂ under 0.05, it reflects light and hardly absorbs it, so its k counts as zero in the absorption, the onsets and the efficiency. That holds for a uniform film, and for these smeared lines, which have no far tails. Lines with tails could absorb much of that light, and so could a film of very fine grains, unless all three ε₁ are negative. Counting that k would raise the efficiency from 4.0 to 4.7%.", "The shift exceeds the gap that it corrects, so the strength of the absorption near the edge is uncertain. Where that absorption is strong, the index is uncertain too, even at long wavelengths. In a magnet one shift for all transitions is crude, and those within an ion's own shell, which colour many such crystals, are missing. Local fields, which are strong in a molecule or a molecular ion, would lower the index most along its bonds, and can halve the birefringence.", "The remaining notes are on the crystal's structure and ground state.", "The crystal lies 56 meV per atom above another structure of this formula, one built by analogy with a form of NaO₂, in space group Immm.", "Another structure of this formula, a measured one (COD 2310803) in space group I4/mmm, lies 43 meV per atom below the crystal.", "The magnetic order is undecided, since the lowest states are too close to rank with confidence.", "The gap depends on the order: in r²SCAN and on the same k-points, another state, with a net moment of 1.0 μB per formula unit, has a gap that is 0.27 eV narrower."]}, "run_times": {"this_property": ["HSE06 single point with band energies (12 atoms, 45 k-points, bands at 9 k-points, spin-polarised): 38 s on 16 vCPUs (Intel Xeon).", "r²SCAN single point with independent-particle optics (12 atoms, 160 k-points, 80-point k-mesh for the optics, 88 bands, k·p interpolation between the k-points, spin-polarised): 25 s on 16 vCPUs (AMD EPYC).", "r²SCAN single point with independent-particle optics (12 atoms, 160 k-points, 1 k-point for the optics, 18 empty bands, spin-polarised): 15 s on 16 vCPUs (Intel Xeon).", "Together these used 21 vCPU-minutes."]}}